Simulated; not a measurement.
{"formula": "HfTi3N4", "space_group": "Pm-3m", "property": "barrier to an atom's migration", "of": {"atom": "N", "mechanism": "vacancy", "path": "the easiest"}, "method": {"name": "r²SCAN in a supercell, on paths from nudged elastic bands in the learned potential PET-MAD", "program": "The DFT code, with UPET 0.3.1 and ASE 3.30 for the paths"}, "notes": ["The barrier is the least energy, above the lowest form of one isolated vacancy, at which the hops that were found join into an endless path. The energy to make the vacancy, its binding to other defects, and zero-point motion are left out.", "The supercell has 64 atoms and repeats every 8.6 Å, with the crystal's lattice held. The vacancy is neutral, since the crystal is a metal.", "The potential's own values and the size corrections come from structures that the learned potential PET-MAD relaxed and DFT didn't. The potential was trained on r²SCAN.", "Each energy has its own size correction, for the strain between the defect and its periodic copies, which the potential finds in a cell of 256 atoms.", "An element's sites are numbered in the order in which the structure lists them.", "Fixed settings of the search for hops, unless a run says otherwise: BFGS relaxes the defect's forms to 0.015 eV/Å or for 150 steps, whichever comes first. A band starts with 5 to 9 images between its ends, and has springs of 1 eV/Å² and the improved tangent. FIRE moves it to 0.3 eV/Å or for 25 steps, and then, with its top image climbing and looser limits for the others, to 0.04 eV/Å or for 80 steps. A band that passes a resting place is split there. A top image that hasn't settled is then moved on its own, by BFGS. A hop is given up if its ends relax to other places, if over 0.12 eV/Å is left on its top image, or if an atom jumps over 2.2 Å between images. In a larger cell BFGS relaxes each form and saddle to 0.01 eV/Å or for 110 steps, with a saddle kept from moving along its band. Any band still running 120 minutes into the search is stopped, and so is any relaxation at 180 minutes.", "Fixed settings of DFT's correction of a hop: it takes up to 10 quasi-Newton steps, which start from the potential's force constants and move no atom over 0.2 Å. They end once the next is predicted to change the energy by under 0.02 eV, or 0.06 after the last that is allowed, and that change is added. A saddle whose first forces reach 0.15 eV/Å (rms) is also tested by a step off it, if any step is left.", "The values leave out spin–orbit coupling."], "caution": "Some of these results are doubtful; see the notes after them.", "values": {"barrier_eV": 2.93, "path_crosses_the_crystal": "in all three directions", "hops_calculated_in_DFT": [{"between": "N1 and N2", "length_Å": 3.06, "direction": "along ⟨110⟩", "saddle_above_the_lowest_form_eV": 2.93}], "neighbours_of_the_moving_atom": {"at_the_limiting_saddle": "2 Ti at 1.84 Å, 2 more Ti at 2.48 Å and 2 Hf at 2.56 Å", "nearest_other_atom_there": "N at 2.71 Å", "nearest_Ti_there_had_they_not_moved": "1.54 Å", "nearest_Ti_when_it_is_on_its_lattice_site": "4 at 2.16 Å"}, "size_correction_in_the_barrier_eV": -0.21, "by_the_learned_potential_alone": {"barrier_eV": 2.79, "energies_along_the_limiting_hop_without_size_correction_eV": [0.0, 1.1, 2.51, 2.99, 2.64, 1.27, 0.2], "limiting_hop_bows_by_Å": 0.0}}, "structure": {"cell": {"a": 4.325}, "sites": [["Hf", "1a", 0, 0, 0], ["Ti", "3c", 0, 0.5, 0.5], ["N", "1b", 0.5, 0.5, 0.5], ["N", "3d", 0.5, 0, 0]], "relaxed_in": "r²SCAN", "starting_structure": "an ordered model of a disordered alloy, made by putting other elements into a structure from the Materials Project or the Crystallography Open Database and relaxing it with the learned potential PET-OMat"}, "ground_state": {"method": "r²SCAN", "program": "dft", "energy_above_hull_meV_per_atom": 37, "magnetic_order": "none"}, "notes_on_the_results": {"notes": ["As the potential relaxes it, without DFT, the vacancy is lowest at N1. It is 0.18 eV higher at N2.", "On the potential's vacancy and saddle, r²SCAN found forces of 0.14 eV/Å (rms). Relaxing them in r²SCAN moved atoms by up to 0.08 Å. That took 2 steps for the vacancy and 1 step for the saddle.", "In the supercell the potential has 2.99 eV for the saddle that limits its own easiest path, and on the same structures, with no atom moved, a second potential, PET-OMat, has 2.97 eV.", "The search follows a limited number of forms and hops, and can miss a lower path. Of 5 candidate hops, 1 was followed to a saddle.", "The remaining notes are on the crystal's structure and ground state.", "Another structure of this formula, one from Alexandria in space group Cmmm, lies 6 meV per atom below the crystal."]}, "run_times": {"this_property": ["The learned potential PET-MAD, relaxations and nudged elastic bands for a vacancy's hops (63 atoms, at least 1 path, minima and saddles relaxed again with 255 atoms): 1.8 min on 16 vCPUs (Intel Xeon).", "The learned potential PET-MAD, finite-difference Hessian to precondition DFT's steps, 2 runs (63 atoms): 56 to 63 s each on 4 vCPUs (AMD EPYC).", "r²SCAN single point, 5 runs (63 atoms, 5×5×5 k-mesh): 16 to 97 s each on 16 vCPUs (AMD EPYC), summing to 3.5 min.", "Together these used 93 vCPU-minutes."]}}